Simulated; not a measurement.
{"formula": "Rh2ZrIn", "space_group": "I4/mmm", "property": "optical response and colour of a metal", "method": {"name": "r²SCAN", "program": "dft", "known_error": "In our tests on 21 metals, its reflectance near 633 nm missed the measured one by 4 percentage points in the median, but by 19 to 28 in copper, TiN and AuAl₂, and in an earlier test by 38 in VN."}, "notes": ["The spectrum is that of independent particles, without local fields or spin–orbit coupling. The free electrons' damping isn't calculated, but taken as 0.1 eV. The transitions between bands are smeared by 0.1 eV, and their lifetimes, which would smooth peaks and dips, are left out.", "A reflectance is a flat surface's at normal incidence, and the colour is that of its mirror reflection in daylight. They and ε are means over polarisations. The film is free-standing and has that mean ε, and the sunlight is AM1.5G. The sphere is far smaller than the wavelength, and a value for a range is a mean over photon energy. The dip is the lowest clear local minimum from 390 to 750 nm, and its place is only rough.", "The lowest plasmon is taken as the first energy at which ε₁ rises through zero with an ε₂ under 2, or under 5 if that zero is sharp. The strongest peak of energy loss can lie far higher. Over 8 eV ε₁ often grazes zero, so the plasmon can be many eV wide, and another zero could have counted. Its energy hasn't been tested against measurement."], "caution": "Some of these results are doubtful; see the notes after them.", "values": {"unscreened_plasma_energy_of_free_electrons_eV": 4.52, "least_unscreened_plasma_energy_over_polarisations_eV": 1.92, "polarisation_of_plasmon_and_onset": "along c", "lowest_plasmon_eV": 13.51, "interband_onset_eV": null, "reflectance_percent": {"450 nm": 48, "550 nm": 48, "633 nm": 47, "650 nm": 47}, "permittivity_at_633_nm": {"ε1": 7.5, "ε2": 22}, "dip_in_reflectance": {"wavelength_nm": 500, "reflectance_percent": 45}, "interband_ε2": {"0.5 eV": 19, "0.75 eV": 18, "1 eV": 18, "1.25 eV": 18, "1.5 eV": 19, "2 eV": 21, "3 eV": 19, "5 eV": 11}, "colour_CIELAB": {"L*": 74, "a*": 1, "b*": 0, "C*": 1}, "sunlight_absorbed_by_an_opaque_piece_percent": 45, "daylight_through_a_10_nm_film_percent": 24, "width_of_hyperbolic_range_eV": 0.0, "absorption_of_a_small_sphere_in_water_um2_per_um3": {"400 to 700 nm": 12, "700 to 1350 nm": 5.3}, "mean_interband_ε2_from_800_to_2500_nm": 18}, "structure": {"cell": {"a": 4.37, "c": 7.066}, "sites": [["Rh", "4d", 0, 0.5, 0.25], ["Zr", "2a", 0, 0, 0], ["In", "2b", 0, 0, 0.5]], "relaxed_in": "r²SCAN", "starting_structure": "a calculated one from the Open Quantum Materials Database"}, "ground_state": {"method": "r²SCAN", "program": "dft", "energy_above_hull_meV_per_atom": 0, "magnetic_order": "none"}, "notes_on_the_results": {"notes": ["The free electrons' plasma energy is 4.52 eV (1.9 across c and 7.4 along c). The plasmon is given for light polarised along c, where the crystal conducts best. That polarisation's ε₁ first rises through zero at 1.83 eV, but with an ε₂ of 6.1 that is too damped to count as a plasmon. The lowest zero that is sharp, or has little loss, is the plasmon at 13.51 eV. By axis, the lowest plasmons are: 7.64 eV (a zero at 0.26 eV is too damped) across c and none under 8 eV (a zero at 1.83 eV is too damped) along c.", "Up to 8 eV, the mean ε₂ of the transitions between bands has local peaks of 21 at 1.9 eV and 20 at 3.1 eV. For light polarised along c, the ε₂ of the transitions between bands is already over 1 at 0.3 eV, the lowest energy that is looked at, so no onset is given. A clear window, in which it stays under 1 just above the plasmon, is looked for only where the plasmon lies under 5 eV.", "At 633 nm, by axis, ε is 9.5 + 29i across c and 3.4 + 7.2i along c. Depending on the polarisation, it reflects 56% across c and 30% along c, a contrast of 25 points by the unrounded values.", "Between 0.5 and 5 eV, a small sphere of it in water absorbs with its most prominent peak at 1.74 eV, where its cross-section for each volume is 13 μm² per μm³ and ε is −2.8 + 6.1i for the polarisation that absorbs most. By 5 eV that cross-section has risen further, to 48. The sphere's plasmon needs ε₁ near −3.5 and a small ε₂.", "From 0.3 eV, the lowest energy that is looked at, to 1.82 eV, ε₁ is negative for one polarisation and positive for another, and that is the widest of several such stretches. But to count as hyperbolic it has to be larger in size than ε₂ in both, and no such range is 0.05 eV wide. Within that stretch it comes nearest at 1.08 eV, where ε is 22 + 22i across c and −29 + 17i along c.", "Its free electrons move almost only along one direction. Such a metal often opens a gap by a Peierls distortion, which needs a larger cell or less symmetry than the relaxation allows."]}, "run_times": {"this_property": ["r²SCAN single point with independent-particle optics (4 atoms, 864 k-points, 36 empty bands): 3.0 min on 4 vCPUs (AMD EPYC)."]}}